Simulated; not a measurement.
{"formula": "HfRuPdGa", "space_group": "I-4m2", "property": "relaxed structure and formation energy", "method": {"name": "r²SCAN", "program": "dft", "known_error": "On alloys and other crystals with few anions or none in our tests, it missed measured formation enthalpies by 0.05 eV per atom and volumes by 1.5% on average. Its competing phases and elements may have used any of our builds. Put on one zero, their energies agreed within 0.13 meV per atom in nine of ten, but about one magnetic run in fifty ended in another state."}, "notes": ["A learned potential took the relaxation's first steps, and DFT finished it. No distortion of lower symmetry was looked for, except any that an order of spins or orbitals brings, so the crystal may be unstable against one.", "The values with spin–orbit coupling rest on a further run, with no atom moved. All the others leave it out.", "The hull is built from a list of measured and predicted phases of these elements, in the same method. Most of those were relaxed by a learned potential and then loosely by DFT, which in a few left the potential's cell as it was.", "In our tests the cohesive energies of 22 transition metals missed by 0.4 eV per atom on average, and a compound carries its elements' errors in proportion.", "The states at the Fermi level are averaged over about 0.1 eV.", "Our list of phases has no other structure of this formula, so none was compared."], "structure": {"cell": {"a": 4.225, "c": 6.983}, "sites": [["Hf", "2a", 0, 0, 0], ["Ru", "2c", 0, 0.5, 0.25], ["Pd", "2d", 0, 0.5, 0.75], ["Ga", "2b", 0, 0, 0.5]], "relaxed_in": "r²SCAN", "before_relaxation": {"source": "a calculated one from the Alexandria database", "space_group": "I-4m2", "cell": {"a": 4.263, "c": 7.008}, "sites": [["Hf", "2a", 0, 0, 0], ["Ru", "2c", 0, 0.5, 0.25], ["Pd", "2d", 0, 0.5, 0.75], ["Ga", "2b", 0, 0, 0.5]]}}, "values": {"formation_energy_eV_per_atom": -0.692, "energy_above_hull_meV_per_atom": 68, "cohesive_energy_eV_per_atom": 5.59, "band_gap_eV": 0.0, "states_at_fermi_level_per_eV_per_atom": 0.24, "unenhanced_sommerfeld_coefficient_mJ_per_K2_per_mol_of_atoms": 0.58, "density_g_per_cm3": 12.14, "volume_Å3_per_atom": 15.58, "magnetic_order": "none", "formation_energy_with_spin_orbit_eV_per_atom": -0.693, "band_gap_with_spin_orbit_eV": 0.0, "states_at_fermi_level_with_spin_orbit_per_eV_per_atom": 0.25, "dimensions_of_bonding": 3, "is_polar": false, "nearest_neighbours_Å": {"Hf–Pd": 2.74, "Hf–Ru": 2.74, "Ru–Ga": 2.74}, "neighbours": {"Hf": "4 Ru at 2.74 Å, 4 Pd at 2.74 Å and 4 Ga at 2.99 Å [cuboctahedron]", "Ru": "4 Hf at 2.74 Å, 4 Ga at 2.74 Å and 4 Pd at 2.99 Å [cuboctahedron]", "Pd": "4 Hf at 2.74 Å, 4 Ga at 2.74 Å and 4 Ru at 2.99 Å [cuboctahedron]", "Ga": "4 Ru at 2.74 Å, 4 Pd at 2.74 Å and 4 Hf at 2.99 Å [cuboctahedron]"}, "lowest_mixture_of_other_formulas": [{"formula": "PdGa", "space_group": "P2_13", "share_of_atoms": 0.5, "formation_energy_eV_per_atom": -0.656, "structure_is_from": "the Materials Project"}, {"formula": "HfRu", "space_group": "Pm-3m", "share_of_atoms": 0.5, "formation_energy_eV_per_atom": -0.864, "structure_is_from": "the Materials Project"}], "energy_above_that_mixture_meV_per_atom": 68}, "notes_on_the_results": {"notes": ["The formation energy is relative to hcp Hf, hcp Ru, fcc Pd (ferromagnetic in r²SCAN, unlike the real metal; the moments lower that metal by about 10 meV per Pd atom) and α-Ga.", "No lower state came from starting with parallel spins."]}, "run_times": {"relaxation_and_ground_state": ["The learned potential PET-MAD, first guess at the structure, which DFT may not use (4 atoms): 11 s on 4 vCPUs (Intel Xeon).", "r²SCAN single point, 4 runs (4 atoms): from 5 s (600 k-points, light settings) to 10 s (600 k-points, spin-polarised, light settings) on 4 vCPUs (AMD EPYC), summing to 32 s.", "r²SCAN relaxation (4 atoms, 600 k-points, 6 steps): 10 s on 4 vCPUs (AMD EPYC).", "r²SCAN relaxation (4 atoms, 3,456 k-points, 5 steps): 14 s on 16 vCPUs (AMD EPYC).", "r²SCAN single point with band energies (4 atoms, 9×9×9 k-mesh, bands at 301 k-points): 18 s on 4 vCPUs (AMD EPYC).", "r²SCAN single point with density of states (4 atoms, 14×14×14 k-mesh): 26 s on 4 vCPUs (AMD EPYC).", "r²SCAN+SOC single point with density of states (4 atoms, 14×14×14 k-mesh): 21 s on 16 vCPUs (AMD EPYC).", "Together these used 16 vCPU-minutes."]}}